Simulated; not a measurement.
{"formula": "HfSnMoO6", "space_group": "P4_2nm", "property": "band gap and magnetic moments under pressure", "method": {"name": "r²SCAN, from cells of slightly less and more volume with the shape and atoms relaxed, at 0 K", "program": "dft", "known_error": "In our tests of r²SCAN on nine mostly stiff crystals without moments, the gap's dE/d ln V was on average 1.0 eV from the measured one and its dE/dP 7 meV per GPa, though a soft crystal's error per GPa can be many times that, and those tests say nothing of a magnet's slopes."}, "notes": ["The slopes leave out spin–orbit coupling, which can change them.", "The remaining notes are on the crystal's structure and ground state.", "r²SCAN can choose the wrong magnetic order, or give one to a crystal that really has none."], "caution": "Some of these results are doubtful; see the notes after them.", "values": {"gap_slope_with_pressure_meV_per_GPa": -2.0, "gap_slope_with_log_volume_eV": 0.45, "least_direct_gap_slope_with_log_volume_eV": 0.37, "log_moment_slope_with_log_volume": 0.18, "hydrostatic_bulk_modulus_GPa": 225}, "structure": {"cell": {"a": 4.765, "c": 9.585}, "sites": [["Hf", "2a", 0, 0, 0], ["Sn", "2a", 0, 0, 0.3367], ["Mo", "2a", 0, 0, 0.6702], ["O", "4c", 0.1929, 0.1929, 0.5058], ["O", "4c", 0.1963, 0.1963, 0.8353], ["O", "4c", 0.2019, 0.2019, 0.1706]], "relaxed_in": "r²SCAN", "starting_structure": "a calculated one from the Alexandria database"}, "ground_state": {"method": "r²SCAN", "program": "dft", "energy_above_hull_meV_per_atom": 97, "band_gap_eV": 0.46, "band_gap_with_spin_orbit_eV": 0.45, "magnetic_order": "antiferromagnetic"}, "notes_on_the_results": {"notes": ["With 2% less and more volume (steps of 0.02 in ln V), and the shape and atoms relaxed, in the same magnetic order, the pressure changes by +4.72 and −4.30 GPa, which is a bulk modulus of 225 GPa. Each 1% of volume changes a by 0.39% and c by 0.22%.", "The r²SCAN gap changes by −10 meV when squeezed and by +8 meV when stretched, so dE/d ln V is 0.45 eV and dE/dP is −2.0 meV per GPa.", "The least direct gap changes by −8 meV when squeezed and by +7 meV when stretched, so its dE/d ln V is 0.37 eV and its dE/dP is −1.6 meV per GPa.", "The integral of the spin density's size, which is 0.23 μB per atom, changes by −0.37% when squeezed and by +0.36% when stretched, so d ln m/d ln V is 0.18.", "Its elastic constants didn't settle whether the structure is mechanically stable, and these results are for it with its symmetry kept.", "A slope of under 1 eV in the volume is within the method's error, so even its sign is unsure.", "The remaining notes are on the crystal's structure and ground state.", "Without a U, the gap in r²SCAN of a compound with moments on an open d shell can be several times too narrow."]}, "run_times": {"this_property": ["r²SCAN relaxation in a fixed cell, 5 runs (36 atoms, 100 k-points, spin-polarised): from 25 s (1 step) to 66 s (4 steps) on 16 vCPUs (AMD EPYC), summing to 4.1 min.", "r²SCAN single point with band energies, 3 runs (36 atoms, 100 k-points, spin-polarised): from 33 s (bands at 18 k-points) to 47 s (bands at 32 k-points) on 16 vCPUs (AMD EPYC), summing to 1.9 min.", "Together these used 96 vCPU-minutes."]}}